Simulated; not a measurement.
{"formula": "K3ReO2(CN)4", "space_group": "P-1", "property": "effective masses", "method": {"name": "r²SCAN without spin–orbit coupling or phonons, as the bare bands' conductivity masses, averaged over each edge's carriers at 300 K", "program": "The DFT code and BoltzTraP2 26.3.1"}, "notes": ["A carrier's mass is the harmonic mean over directions.", "The distance to the next band is the least at one k-point, among the states within 0.1 eV of the edge.", "A density-of-states mass gives the effective density of states at 300 K, and can lie under the conductivity mass where a band isn't parabolic.", "Spin–orbit coupling on its heavy atoms can change the masses markedly.", "Values are capped at 50 mₑ. A heavier mass is only rough, and the interpolation's noise can make it far too light.", "Coordinates of k are in the reciprocal axes of the conventional cell.", "The remaining notes are on the crystal's structure and ground state.", "The gap in r²SCAN is typically 20 to 30% too narrow, by our tests."], "caution": "Some of these results are doubtful; see the notes after them.", "values": {"electron_mass_mₑ": 12, "electron_masses_by_direction_mₑ": {"at 6° from c": 6.7, "at 10° from [1−10]": 14, "at 22° from [111]": 26}, "electron_density_of_states_mass_mₑ": 9.1, "effective_density_of_conduction_states_at_300_K_per_cm3": 6.9e+20, "conduction_bottom_at": "zone-boundary point k = (0.5, 0, 0)", "distance_to_the_next_conduction_band_eV": 0.0, "hole_mass_mₑ": 23, "hole_masses_by_direction_mₑ": {"at 11° from [110]": 13, "at 18° from [101]": 21, "at 15° from [1−1−1]": "over 50"}, "hole_density_of_states_mass_mₑ": 19, "effective_density_of_valence_states_at_300_K_per_cm3": 2e+21, "valence_top_at": "zone-boundary point k = (0.5, 0, 0)", "distance_to_the_next_valence_band_eV": 1.1}, "structure": {"cell": {"a": 6.315, "b": 6.968, "c": 7.45, "alpha": 107.87, "beta": 110.14, "gamma": 104.72}, "sites": [["K", "1a", 0, 0, 0], ["K", "2i", 0.4588, 0.6648, 0.3032], ["Re", "1g", 0, 0.5, 0.5], ["C", "2i", 0.1007, 0.4022, 0.7487], ["C", "2i", 0.3259, 0.7935, 0.6712], ["O", "2i", 0.1608, 0.3643, 0.3897], ["N", "2i", 0.1549, 0.3421, 0.8808], ["N", "2i", 0.4914, 0.0521, 0.2532]], "relaxed_in": "r²SCAN", "starting_structure": "a measured one from the Crystallography Open Database"}, "ground_state": {"method": "r²SCAN", "program": "dft", "energy_above_hull_meV_per_atom": 126, "magnetic_order": "none"}, "notes_on_the_results": {"notes": ["Holes, whose edge lies at the zone-boundary point k = (0.5, 0, 0): 13.3 mₑ at 11° from [110], 21.0 at 18° from [101] and 170 at 15° from [1−1−1], with a harmonic mean of 23.3. Their density-of-states mass, with all bands and valleys, is 18.7 mₑ. At the edge's own wavevector, the next band lies 1.26 eV lower. Among the states within 0.1 eV of the edge, that vertical distance falls to about 1.10 eV.", "The remaining notes are on the crystal's structure and ground state.", "Learned potentials relaxed some other structures of this formula and put them higher, and DFT didn't calculate them, so one may still be lower."], "on_the_method": {"known_error": "We have no test on bands as narrow as its electrons' and holes', whose masses depend strongly on the functional, and whose real carriers often hop as small polarons."}}, "run_times": {"this_property": ["r²SCAN single point with band energies, 4 runs (14 atoms, 36 k-points): from 11 s (bands at 320 k-points) to 14 s (bands at 154 k-points) on 16 vCPUs (AMD EPYC), summing to 50 s.", "BoltzTraP2, band interpolation and Boltzmann transport (14 atoms, 3 bands, 248 irreducible k-points): 5 s on 4 vCPUs (Intel Xeon).", "Together these used 14 vCPU-minutes."]}}